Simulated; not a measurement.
{"formula": "NbWIr2", "space_group": "Pmmm", "property": "Mössbauer parameters", "of": {"nucleus": "193Ir"}, "method": {"name": "r²SCAN", "program": "dft", "known_error": "These runs use's own PAW data, which differ from the ground state's."}, "notes": ["Spin–orbit coupling is left out, which can move the gradients at and beside W and Ir. In our tests it moved some heavy elements' by next to nothing, and Bi's in Bi₂Se₃ by over half."], "values": {"sites": {"Ir": {"isomer_shift_mm_per_s": 0.93, "quadrupole_splitting_mm_per_s": 0.02}}}, "structure": {"cell": {"a": 2.802, "b": 3.9, "c": 5.617}, "sites": [["Nb", "1a", 0, 0, 0], ["W", "1c", 0, 0, 0.5], ["Ir", "2t", 0.5, 0.5, 0.2563]], "relaxed_in": "r²SCAN", "starting_structure": "a calculated one from the Alexandria database"}, "ground_state": {"method": "r²SCAN", "program": "dft", "energy_above_hull_meV_per_atom": 55, "magnetic_order": "none"}, "notes_on_the_results": {"notes": ["The parameters are for atoms at rest. Velocities are for the γ ray of 73 keV. The splitting has the sign of eQVzz, for the ground level's tabulated quadrupole moment Q of +751 mb (Stone, IAEA, INDC(NDS)-0833, 2021).", "At Ir, a coarser mesh of k-points changes the quadrupole splitting by 0.01 mm/s.", "So its gradient, in 10²¹ V/m², isn't given as a value: Vzz = +0.116 along c (towards a neighbouring Ir) and η = 0.28.", "By Löwdin's projections in the DFT code, Ir's d orbitals hold 7.89 electrons, and dxy + dx²−y² − (dxz + dyz)/2 − dz² is −0.01, with z along the axis of Vzz. These counts move charge from anions to cations, so they compare only between sites with like neighbours, and to about 0.03 electron. A positive imbalance makes Vzz more positive, but uneven p orbitals, which aren't counted, often outweigh it.", "The isomer shift is against Ir metal, from the density at the nucleus by a straight line that is fitted to the measured shifts of 7 sites. So few sites make the known error itself unsure, and five of them are complex ions, which we calculated in salts of our own choice."]}, "run_times": {"this_property": ["r²SCAN single point with electric field gradients (4 atoms, 15,680 k-points): 75 s on 4 vCPUs (AMD EPYC).", "r²SCAN single point with electric field gradients on a coarser k-mesh as a check (4 atoms, 6,300 k-points): 54 s on 4 vCPUs (Intel Xeon).", "r²SCAN single point (4 atoms, 3,264 k-points): 35 s on 4 vCPUs (AMD EPYC).", "Together these used 11 vCPU-minutes."]}}